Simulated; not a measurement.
{"material": "amorphous Ta₄₄Al₃₆Hf₁₃Si₇ oxide", "nominal_atomic_percent": {"Al": 11.84, "Hf": 4.28, "O": 67.11, "Si": 2.3, "Ta": 14.47}, "how_its_cells_were_made": "The learned potential PET-MAD-S 1.6 cooled 6 melts of about 99 atoms (starting temperature 4100 to 4500 K) at 90 to 98 K/ps, with its pressure corrected to DFT's, to 45% of their starting temperature, and then to 300 K in a few ps. VASP, in r²SCAN+rVV10 without spin, then relaxed each glass's atoms and volume at 0 K. Springs kept the hot anions from pairing. So fast a quench leaves more disorder than a real glass has, and the composition may really crystallise or unmix.", "cell": "Number 4 of 6. One cell's values scatter about the glass's.", "atoms_in_the_cell": {"Al": 12, "Hf": 4, "O": 65, "Si": 2, "Ta": 14}, "structure": {"method": "A learned potential's quench, last relaxed in r²SCAN+rVV10 by our DFT code.", "cubic_cell_side_angstrom": 10.97, "positions_angstrom": {"Al": [[2.22, 1.46, 7.3], [1.08, 10.64, 0.3], [5.87, 2.81, 0.7], [3.24, 9.64, 9.16], [4.26, 10.55, 6.23], [2.53, 4.05, 6.5], [8.84, 4.11, 5.13], [4.16, 8.83, 3.6], [8.43, 1.96, 2.6], [1.29, 4.12, 9.31], [1.75, 10.81, 4.32], [6.28, 3.34, 3.56]], "Hf": [[9.6, 6.4, 3.16], [3.82, 7.65, 6.77], [0.99, 8.3, 2.6], [10.7, 10.16, 8.76]], "O": [[3.6, 2.65, 6.71], [8.27, 0.27, 3.14], [10.17, 4.68, 4.08], [4.54, 9.18, 5.24], [8.53, 7.46, 7.29], [3.83, 5.46, 1.71], [0.4, 2.17, 5.56], [10.71, 7.52, 9.99], [1.84, 1.39, 3.5], [10.17, 2.18, 3.03], [1.4, 3.79, 2.15], [9.3, 0.15, 5.68], [5.86, 7.02, 1.4], [7.39, 9.28, 0.62], [4.39, 10.1, 10.45], [5.43, 0.8, 6.45], [1.55, 3.24, 7.77], [6.17, 4.48, 0.26], [9.06, 3.11, 6.62], [0.96, 5.8, 8.66], [9.35, 0.9, 8.46], [1.78, 6.53, 3.27], [10.77, 7.5, 4.24], [0.65, 0.6, 7.54], [5.49, 1.65, 10.42], [5.94, 4.94, 3.09], [1.52, 9.65, 9.78], [6.18, 3.24, 7.15], [9.01, 8.62, 2.55], [0.13, 10.07, 3.95], [2.63, 0.25, 5.87], [9.3, 9.6, 10.05], [2.02, 5.32, 10.68], [2.94, 7.75, 8.89], [2.13, 7.85, 0.83], [4.47, 7.12, 3.65], [8.29, 6.81, 0.03], [6.66, 2.33, 2.15], [5.49, 7.62, 10.06], [7.88, 6.54, 4.04], [9.21, 5.28, 8.47], [7.89, 8.93, 5.07], [2.52, 9.48, 3.36], [0.02, 0.72, 10.39], [10.85, 8.6, 7.6], [2.61, 3.02, 10.23], [3.05, 0.73, 8.79], [2.52, 0.5, 0.78], [8.08, 2.98, 9.29], [4.03, 9.52, 7.63], [8.84, 2.02, 0.83], [0.05, 9.54, 1.17], [10.88, 6.05, 6.32], [10.79, 3.47, 10.05], [2.96, 5.74, 6.53], [2.17, 7.92, 5.67], [4.11, 2.74, 1.22], [10.52, 7.0, 1.5], [6.58, 5.49, 8.77], [5.01, 9.47, 2.23], [5.71, 7.09, 6.44], [1.75, 4.29, 4.92], [7.84, 5.19, 6.11], [7.96, 3.1, 4.03], [5.16, 2.8, 4.71]], "Si": [[5.17, 2.36, 6.23], [5.07, 6.13, 2.55]], "Ta": [[5.61, 8.95, 0.56], [1.61, 7.18, 10.15], [7.45, 7.18, 5.82], [3.65, 1.34, 10.51], [10.3, 6.75, 7.95], [0.73, 2.84, 3.74], [9.32, 8.44, 0.54], [2.8, 4.11, 1.03], [9.6, 2.09, 10.15], [1.4, 6.31, 5.08], [10.03, 1.45, 6.69], [7.67, 4.2, 7.92], [9.12, 9.92, 4.02], [6.59, 6.16, 10.54]]}}, "density": {"method": "The volume that VASP's r²SCAN+rVV10 gave after the learned potential's quench.", "known_error": "It was 4% from the measured density (root mean square) in 45 oxide glasses and dense films.", "g_per_cm3": 5.87}, "thermal_conductivity": {"method": "Calculated by the harmonic theory of Allen and Feldman, in r²SCAN+rVV10 without spin, by our plane-wave PAW DFT code. That relaxed the cell's atoms again at its volume, to 0.003 eV/Å, and found its force constants by perturbation theory, at 500 eV and Γ. They were interpolated to 4×4×4 wavevectors, with the long-ranged forces of the Born charges. A mode's diffusivity sums its couplings to the others by the heat flux, and we gave that sum's delta function a Gaussian's standard deviation of 1.3 meV, which is four spacings of the lower half of the modes. The modes have Bose–Einstein statistics, and the structure is frozen at every temperature. Anharmonicity, the long free paths of sound waves, any electrons' heat and a film's interfaces are left out.", "known_error": "It usually reads low, and it failed its check on films. For about 55 bulk oxide glasses at room temperature, it gave a median 0.8 of the measured value, and 0.65 to 1.1 for eight in ten. About a quarter of those were measured as diffusivities, which we multiplied by our own heat capacities. For 19 oxide and nitride films the median was 0.8 too, but that range was 0.5 to 1.6, and it predicted the changes between one laboratory's films no better than assuming none. In–Zn and In–Ga–Zn oxides read 0.45 to 0.75, and no oxide of Hf or Zr could be checked. Other temperatures are nearly unchecked, and the cold values can be much lower still, as Si₃N₄'s was at 100 K.", "at_300_k_w_per_m_k": 0.68, "along_x_y_and_z_at_300_k_w_per_m_k": [0.646, 0.703, 0.692], "by_temperature_w_per_m_k": {"100 K": 0.337, "150 K": 0.466, "200 K": 0.56, "250 K": 0.629, "300 K": 0.68, "400 K": 0.749, "500 K": 0.789, "600 K": 0.814}}, "dielectric_response": {"method": "Perturbation theory in r²SCAN+rVV10 by our DFT code, on a shifted 2×2×2 mesh, with the ions' part from the harmonic modes at Γ. One soft mode can dominate that part in a cell.", "known_error": "These weren't themselves checked against measurements. In 356 oxide cells both constants were a median 2% above those of a method in VASP, whose static constant erred by about 25% against measured oxides. That one was 1.6 to 1.8 times too high for five of nine films with much La or Zr, and only 0.4 to 0.6 of the four highest measured constants, those of Nb₂O₅, SrTa₂O₆, LaLuO₃ and a bismuth borate.", "electronic_dielectric_constant": 3.44, "static_dielectric_constant": 11.3, "mean_born_charges_e": {"Al": 2.99, "Hf": 4.7, "O": -2.13, "Si": 3.63, "Ta": 5.45}}, "run_times": ["r²SCAN+rVV10 relaxation, perturbation theory with a field and Allen–Feldman sums in our DFT code (97 atoms): 555 s on 16 vCPUs (AMD EPYC)."]}